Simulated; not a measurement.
{"film": "amorphous In–Ga–Zn oxide (In:Ga:Zn = 3:2:1)", "defect": "one H in an oxygen vacancy", "method": "Plane-wave PAW DFT in VASP 6.6.1, with the potentials In_d, Ga_d_GW, Zn, O and H, at 450 eV, in a periodic amorphous cell of about 72 metal atoms, made self-consistent at the one k-point (¼, ¼, ¼). Each run begins with a rough one in PBEsol, which in a charged cell gives a BRMIX warning, as it starts from neutral atoms. Every run is a single point at a structure that r²SCAN relaxed in our DFT code, in a cell that a learned potential had quenched. A defect's structure is a minimum from a search about one site. It needn't be the lowest there, nor its charge the stable one. The cell has one defect for about 100 O, and a uniform background cancels any charge. Its O are matched to the perfect film's by the least movement, which also names any vacant site, and a distance from the defect is from the nearest of that site and its H. r²SCAN and LAK are meta-GGAs, and HSE06 is a screened hybrid. A quadrupole coupling, as NMR sees it, is C_Q = eQV_zz/h, where V_zz is the largest principal value in size of the electric field gradient at the nucleus, with the atoms at rest and no spin. η is that tensor's asymmetry, from 0 to 1, and near 1 the sign of C_Q means little. Q is 2.85783 for ²H, −25.58 for ¹⁷O, 772 for ¹¹⁵In, 107 for ⁷¹Ga and 122 for ⁶⁷Zn, in mb (Pyykkö, Mol. Phys. 116, 1328, 2018), the last good to 8%. The cores are frozen, so their polarisation is left out. The atoms described are any H, any hydroxyl's O, the nearest metal to any H on metal and, where electrons are trapped, the nearby metal or pair of metals whose spheres gain most s electrons in r²SCAN. Beside an H, those must also match the metals that hold the electrons in our DFT code. If that leaves no O or no metal, the most changed one is added, which is that within 4 Å whose 1s level the defect moves most, up or down. In, Ga and Zn count as bonded to O within 2.65, 2.35 and 2.5 Å, and to H within 2.45, 2.2 and 2.25, and H to O within 1.3.", "film's_making": "The film is modelled by 8 cubic, periodic and stoichiometric cells of 174 atoms, with no surface and no hydrogen of their own. A learned potential cooled each from a melt, at 10 K/ps from 1,900 to 700 K, at no pressure. r²SCAN relaxed the cells to zero pressure, though a cube keeps a shear stress of about 1 GPa, and aged them: it put a vacancy (neutral, and +2) or a proton at each O, or a hydride beside each metal atom, relaxed, undid that and relaxed again, and kept any form that was over 0.04 eV lower with no O–O or metal–metal bond. A wider search can still find lower ones. A sputtered or ALD film isn't made so, and its structure may differ.", "known_errors": "Against PySCF's r²SCAN with all electrons in 11 small molecules, the gradients at In, Ga and Zn were on average 10 to 12% too small with the usual potentials, and 2 to 4% with semicore ones, which free the next s and p shells. With either they were about 4% too small at O, and 3% too large at H. In four cells of amorphous InGaZnO₄, semicore potentials raised In's by 10%, Ga's by 9% and Zn's by 4%. No value here is corrected for that. In five defects' cells with the usual potentials, a cutoff of 600 eV or four k-points moved an element's in r²SCAN by under 1% on average. No larger cell was tried, and no second code has repeated a film.", "lab_check": "Against seven measured couplings of Zn, Ga and O in crystalline oxides and hydroxides, r²SCAN's median miss was 20%, which misses our bar of 15%, LAK's 20% and HSE06's 18%. r²SCAN's were 20 to 26% too small at three Ga, 43% at the one Zn, and up to 17% too large at three O. With semicore potentials, which we tried afterwards, its median miss was 18%. We found none at In or H, or in a film.", "series": "Quadrupole couplings: single H atoms in oxygen vacancies in amorphous In–Ga–Zn oxide (In:Ga:Zn = 3:2:1)", "cell": {"name": "cell 4, site 78", "atoms_with_no_defect": "In36 Ga24 Zn12 O102", "side_Å": 13.03, "film's_density_g/cm³": 6.15}, "charge": "+1", "hydrogen_is": "H on metal", "metals_about_the_vacant_site_in_the_perfect_film": "InGa2Zn", "atoms_within_4_Å_of_the_defect_or_described_below,_by_their_numbers_in_this_cell,_xyz_in_Å": "the vacant site: -0.31 0.29 -0.02; H 173: 0.00 0.00 0.00; Ga 53: 1.08 0.76 0.95; In 27: 0.21 -0.16 -1.95; O 83: -0.03 2.35 0.94; O 157: 2.20 -1.01 0.88; O 148: 0.27 1.95 -1.93; O 134: 0.58 -2.29 -1.18; Ga 51: -1.11 2.73 -0.64; O 125: -2.60 1.65 -0.48; O 72: 0.64 0.24 2.69; O 97: -1.74 -1.00 -2.02; Ga 55: 1.11 -2.50 0.59; Zn 62: -0.78 -1.06 2.68; O 86: 2.64 1.64 0.39; O 76: 2.33 -0.20 -2.09; O 112: -0.21 -2.65 1.85; Zn 64: -3.05 0.39 -1.84; Ga 44: -1.13 -2.72 -1.74; O 77: -2.56 -0.43 2.64; Zn 66: -1.05 2.76 2.58; In 30: 2.44 2.50 -1.60; In 15: 3.82 -0.28 -0.59", "nuclei": [{"nucleus": "²H of atom 173", "is": "an H on metal", "neighbours_(and_how_many_O_each_metal_has)": "Ga at 1.63 Å (4 O), In at 1.96 Å (5 O); nearest O at 2.53 and 2.58 Å", "C_Q_MHz": {"r²SCAN": 0.069, "LAK": 0.071, "HSE06": 0.07}, "η": {"r²SCAN": 0.26, "LAK": 0.25, "HSE06": 0.28}}, {"nucleus": "¹⁷O of atom 77", "is": "the most changed O within 4 Å", "neighbours_(and_how_many_O_each_metal_has)": "Zn at 1.89 Å (4 O), In at 2.02 Å (4 O), In at 2.11 Å (5 O)", "from_the_defect_Å": 3.56, "in_the_perfect_film": "Zn at 1.88 Å (4 O), In at 2.02 Å (5 O), In at 2.07 Å (5 O)", "moved_from_there_Å": 0.16, "in_the_perfect_film_in_r²SCAN": {"C_Q_MHz": 6.03, "η": 0.2}, "C_Q_MHz": {"r²SCAN": 4.31, "LAK": 4.01, "HSE06": 4.47}, "η": {"r²SCAN": 0.68, "LAK": 0.67, "HSE06": 0.73}}, {"nucleus": "⁷¹Ga of atom 53", "is": "the nearest metal to an H on metal", "neighbours": "O at 1.86, 1.88, 1.94 and 2.10 Å; H at 1.63 Å; nearest metal Zn at 3.12 Å", "from_the_defect_Å": 1.63, "in_the_perfect_film": "O at 1.86, 1.87, 1.88, 2.04 and 2.05 Å; nearest metal Zn at 2.81 Å", "moved_from_there_Å": 0.28, "in_the_perfect_film_in_r²SCAN": {"C_Q_MHz": -20.4, "η": 0.17}, "C_Q_MHz": {"r²SCAN": -9.5, "LAK": -9.7, "HSE06": -9.9}, "η": {"r²SCAN": 0.4, "LAK": 0.43, "HSE06": 0.41}}], "other_atoms_within_4_Å": {"columns": "the atom (and its neighbours), its distance from the defect in Å, C_Q in MHz in the perfect film in r²SCAN, the same here in r²SCAN, LAK and HSE06, and η here in r²SCAN", "rows": ["In 27 (5 O and 1 H, was 6 O) 1.96 153 194 191 208 0.83", "O 83 (InGa2Zn) 2.28 -3.14 2.09 1.98 2.11 0.65", "O 157 (In2Ga2) 2.58 2.63 2.10 1.98 2.22 0.70", "O 148 (In3Ga) 2.60 -2.31 1.65 1.64 1.63 0.85", "O 134 (InGa2) 2.64 -4.05 3.91 3.75 4.00 0.85", "Ga 51 (5 O) 2.64 23.7 23.2 23.5 24.0 0.20", "O 125 (InGaZn) 2.70 5.93 5.68 5.29 5.88 0.64", "O 72 (InGaZn, was InGaZn2) 2.77 2.59 4.96 4.66 5.13 0.06", "O 97 (InGaZn) 2.78 5.57 5.84 5.43 6.03 0.15", "Ga 55 (4 O) 2.80 9.9 9.0 9.1 9.6 0.20", "Zn 62 (4 O) 2.98 30.9 38.8 39.5 39.4 0.44", "O 86 (In2GaZn) 3.13 3.68 3.87 3.79 3.92 0.05", "O 76 (In2Ga) 3.14 4.31 4.39 4.08 4.59 0.38", "O 112 (InGaZn) 3.24 4.70 4.50 4.14 4.74 0.94", "Zn 64 (4 O) 3.29 26.4 26.5 27.0 26.8 0.51", "Ga 44 (4 O) 3.42 11.3 10.5 -10.5 -11.0 1.00", "Zn 66 (4 O, was 5 O) 3.66 -11.2 16.4 16.8 16.7 0.16", "In 30 (5 O) 3.84 -262 -228 -225 -240 0.61", "In 15 (7 O) 3.88 -319 -260 -259 -275 0.99"]}, "run_times": ["r²SCAN ground state, with core levels and field gradients, in VASP, 2 runs (174 atoms): 548 to 648 s each on 16 vCPUs (AMD EPYC).", "LAK ground state, with core levels and field gradients, in VASP (174 atoms): 919 s on 16 vCPUs (AMD EPYC).", "HSE06 ground state, with core levels and field gradients, in VASP (174 atoms): 3,767 s on 16 vCPUs (AMD EPYC)."]}